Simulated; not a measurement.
{"formula": "Sr2Rh5Ga4", "space_group": "Fmmm", "property": "optical response and colour of a metal", "method": {"name": "r²SCAN", "program": "dft", "known_error": "In our tests on 21 metals, its reflectance near 633 nm missed the measured one by 4 percentage points in the median, but by 19 to 28 in copper, TiN and AuAl₂, and in an earlier test by 38 in VN."}, "notes": ["The spectrum is that of independent particles, without local fields or spin–orbit coupling. The free electrons' damping isn't calculated, but taken as 0.1 eV. The transitions between bands are smeared by 0.1 eV, and their lifetimes, which would smooth peaks and dips, are left out.", "A reflectance is a flat surface's at normal incidence, and the colour is that of its mirror reflection in daylight. They and ε are means over polarisations. The film is free-standing and has that mean ε, and the sunlight is AM1.5G. The sphere is far smaller than the wavelength, and a value for a range is a mean over photon energy.", "The lowest plasmon is taken as the first energy at which ε₁ rises through zero with an ε₂ under 2, or under 5 if that zero is sharp. The strongest peak of energy loss can lie far higher. Over 8 eV ε₁ often grazes zero, so the plasmon can be many eV wide, and another zero could have counted. Its energy hasn't been tested against measurement."], "values": {"unscreened_plasma_energy_of_free_electrons_eV": 2.99, "least_unscreened_plasma_energy_over_polarisations_eV": 2.17, "polarisation_of_plasmon_and_onset": "along c", "lowest_plasmon_eV": 12.0, "interband_onset_eV": null, "reflectance_percent": {"450 nm": 47, "550 nm": 51, "633 nm": 54, "650 nm": 55}, "permittivity_at_633_nm": {"ε1": -2.9, "ε2": 12}, "interband_ε2": {"0.5 eV": 104, "0.75 eV": 47, "1 eV": 31, "1.25 eV": 27, "1.5 eV": 19, "2 eV": 12, "3 eV": 8.6, "5 eV": 4.9}, "plasmonic_quality_−ε1/ε2_at_633_nm": 0.24, "colour_CIELAB": {"L*": 77, "a*": 0, "b*": 5, "C*": 5}, "sunlight_absorbed_by_an_opaque_piece_percent": 41, "daylight_through_a_10_nm_film_percent": 36, "width_of_hyperbolic_range_eV": 0.0, "absorption_of_a_small_sphere_in_water_um2_per_um3": {"400 to 700 nm": 23, "700 to 1350 nm": 5.1}, "mean_interband_ε2_from_800_to_2500_nm": 40}, "structure": {"cell": {"a": 5.868, "b": 10.019, "c": 14.186}, "sites": [["Sr", "8i", 0, 0, 0.3699], ["Rh", "4a", 0, 0, 0], ["Rh", "8e", 0.25, 0.25, 0], ["Rh", "8f", 0.25, 0.25, 0.25], ["Ga", "16m", 0, 0.1598, 0.1298]], "relaxed_in": "r²SCAN", "starting_structure": "a calculated one from the Alexandria database"}, "ground_state": {"method": "r²SCAN", "program": "dft", "energy_above_hull_meV_per_atom": 38, "magnetic_order": "none"}, "notes_on_the_results": {"notes": ["The free electrons' plasma energy is 2.99 eV (2.7 along a, 2.2 along b and 3.9 along c). The plasmon is given for light polarised along c, where the crystal conducts best. That polarisation's ε₁ first rises through zero at 5.41 eV, but with an ε₂ of 4.1 that is too damped to count as a plasmon. With such a loss a zero counts only if its width is under a fifth of its energy, and this one's width is 2.90 eV. The lowest zero that is sharp, or has little loss, is the plasmon at 12.00 eV.", "For light polarised along c, the ε₂ of the transitions between bands is already over 1 at 0.3 eV, the lowest energy that is looked at, so no onset is given. A clear window, in which it stays under 1 just above the plasmon, is looked for only where the plasmon lies under 5 eV.", "At 633 nm, by axis, ε is 1.2 + 15i along a, 0.39 + 12i along b and −10 + 9.5i along c. Depending on the polarisation, it reflects 47% along a, 45% along b and 70% along c, a contrast of 24 points by the unrounded values.", "The absorption of a small sphere of it in water has no strong, clear peak between 0.5 and 5 eV, but rises to 71 μm² per μm³ by 5 eV. The sphere's plasmon needs ε₁ near −3.5 and a small ε₂.", "From 3.33 eV to 5.43 eV, ε₁ is negative for one polarisation and positive for another, and that is the widest of several such stretches. But to count as hyperbolic it has to be larger in size than ε₂ in both, and no such range is 0.05 eV wide. Within that stretch it comes nearest at 4.65 eV, where ε is −0.31 + 5.9i along a, 0.89 + 4.6i along b and −0.92 + 4.7i along c."]}, "run_times": {"this_property": ["r²SCAN single point with independent-particle optics (11 atoms, 300 k-points, 150-point k-mesh for the optics, 175 bands, k·p interpolation between the k-points): 2.5 min on 4 vCPUs (AMD EPYC)."]}}